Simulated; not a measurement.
{"formula": "Ba6Rh2PtAu", "space_group": "R3", "property": "plasma frequency and Fermi velocity", "method": {"name": "r²SCAN", "program": "The DFT code and BoltzTraP2 26.3.1", "known_error": "In our tests on 28 metals, its plasma frequencies missed the measured ones by 13% in the median and were mostly too high, most of all in the magnets Fe and FeSn, at 1.7 and 2.6 times the measured."}, "notes": ["BoltzTraP2 interpolated the bands from 825 irreducible k-points. The sums over the Fermi surface are at 300 K, without spin–orbit coupling. The plasma frequency is Drude's, unscreened. All electrons are taken to have one mean free path λ, which isn't calculated. Correlations that make electrons heavier are left out."], "structure": {"cell": {"a": 7.853, "c": 21.724}, "sites": [["Ba", "9b", 0.0049, 0.3534, 0], ["Ba", "9b", 0.0128, 0.6359, 0.5037], ["Rh", "3a", 0, 0, 0.2421], ["Rh", "3a", 0, 0, 0.7395], ["Pt", "3a", 0, 0, 0.9307], ["Au", "3a", 0, 0, 0.4334]], "relaxed_in": "r²SCAN", "starting_structure": "a calculated one from the Alexandria database"}, "values": {"plasma_frequency_eV": 2.29, "rms_fermi_velocity_1e5_m_per_s": 3.41, "resistivity_times_mean_free_path_1e-16_ohm_m2": 33.1, "lowest_plasma_frequency_eV": 2.03, "highest_plasma_frequency_eV": 2.75, "resistivity_times_mean_free_path_along_best_axis_1e-16_ohm_m2": 23.5, "resistivity_times_mean_free_path_along_worst_axis_1e-16_ohm_m2": 41.5}, "ground_state": {"method": "r²SCAN", "program": "dft", "energy_above_hull_meV_per_atom": 68, "magnetic_order": "none"}, "notes_on_the_results": {"notes": ["The plasma frequency is 2.03 eV in the ab plane and 2.75 along c, with a root mean square of 2.29. On their own k-mesh, these sums have 0.67 states per eV and atom at the Fermi level.", "The resistivity times λ is 41.5 × 10⁻¹⁶ Ω m² in the ab plane and 23.5 along c, with a harmonic mean of 33.1."]}, "run_times": {"this_property": ["r²SCAN single point with band energies, 7 runs (10 atoms, 5×5×5 k-mesh): from 11 s (bands at 40 k-points) to 58 s (bands at 825 k-points) on 16 vCPUs (AMD EPYC), summing to 3.9 min.", "BoltzTraP2, band interpolation and Boltzmann transport, 4 runs (10 atoms, 4 bands): from 4 s (40 irreducible k-points) to 6 s (825 irreducible k-points) on 4 vCPUs (AMD EPYC), summing to 18 s.", "Together these used 64 vCPU-minutes."]}}